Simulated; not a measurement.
{"formula": "BaGe4O9", "space_group": "P321", "property": "core-level binding energy in X-ray photoemission", "of": {"line": "Ge 3d5/2"}, "method": {"name": "HSE06 without the valence electrons' spin–orbit coupling, with a core electron taken out of one atom in a supercell of 84 atoms, and the valence electrons relaxed (ΔSCF)", "program": "dft", "known_error": "In our tests without moments, this calculation in HSE06 put 15 measured lines of elements past Ti too low by 0.4 to 2.8 eV, so only differences between one element's crystals should be set against measurements."}, "notes": ["The hole leaves the supercell charged. The DFT code adds 0.61 eV for its periodic images, with the electrons' permittivity of 3.2 to 3.3 that it gives in r²SCAN.", "Counted from the valence band's top, an energy tells as much of that top as of the atom's charge, and a spectrum that is counted from the Fermi level would lie higher.", "The sites of Ge are numbered as the structure lists them, and a value without a site is the mean over its atoms.", "The energies are the calculation's own, with no measured line to set their scale. In the supercell, the DFT code's search for a lower state of the electrons was off. Satellites, vibrations and surfaces are left out.", "The remaining notes are on the crystal's structure and ground state.", "The gap in r²SCAN is typically 20 to 30% too narrow, by our tests."], "structure": {"cell": {"a": 11.649, "c": 4.755}, "sites": [["Ba", "3e", 0.332, 0, 0], ["Ge", "1a", 0, 0, 0], ["Ge", "2d", "1/3", "2/3", 0.1011], ["Ge", "3f", 0.821, 0, 0.5], ["Ge", "6g", 0.1498, 0.6625, 0.5916], ["O", "3f", 0.5179, 0, 0.5], ["O", "6g", 0.0636, 0.1518, 0.2352], ["O", "6g", 0.1115, 0.7868, 0.6916], ["O", "6g", 0.182, 0.5885, 0.8752], ["O", "6g", 0.2502, 0.5137, 0.3256]], "relaxed_in": "r²SCAN", "starting_structure": "a calculated one from the Materials Project"}, "values": {"binding_energy_from_the_valence_band_top_eV": 28.25, "binding_energy_from_the_valence_band_top_by_site_eV": {"Ge1": 28.08, "Ge2": 27.76, "Ge3": 28.42, "Ge4": 28.36}, "counted_from": "the valence band's top"}, "ground_state": {"method": "r²SCAN", "program": "dft", "energy_above_hull_meV_per_atom": 0, "magnetic_order": "none"}, "notes_on_the_results": {"notes": ["The same calculation in plain r²SCAN gives a mean of 29.89 eV. Part of that difference is the core's own, and alike in all of the element's crystals."]}, "run_times": {"this_property": ["HSE06 single point (42 atoms, 18 k-points): 36 s on 16 vCPUs (AMD EPYC).", "r²SCAN DFPT permittivity and Born charges with their ground state (42 atoms, 20 k-points, further k-points of its own for the field's response): 36 s on 16 vCPUs (AMD EPYC).", "pydefect, image-charge correction: 3 s on 4 vCPUs (AMD EPYC).", "HSE06 ΔSCF core-level binding energy from a ground state and a spin-polarised core-hole run, 4 runs (84 atoms, 9 k-points): 19 to 63 min each on 32 vCPUs, summing to 2.6 h.", "r²SCAN single point (42 atoms, 18 k-points): 24 s on 4 vCPUs (AMD EPYC).", "r²SCAN ΔSCF core-level binding energy from a ground state and a spin-polarised core-hole run, 4 runs (84 atoms, 9 k-points): 1.9 to 3.7 min each on 16 vCPUs (AMD EPYC), summing to 9.4 min.", "Together these used 85 vCPU-hours."]}}